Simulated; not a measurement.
{"formula": "LiBa3RuO6", "space_group": "R-3c", "property": "relaxed structure and formation energy", "method": {"name": "r²SCAN", "program": "dft", "known_error": "On oxides and halides in our tests, it missed measured formation enthalpies by 0.07 eV per atom and volumes by 1% on average. Its competing phases and elements may have used any of our builds. Put on one zero, their energies agreed within 0.13 meV per atom in nine of ten, but about one magnetic run in fifty ended in another state."}, "notes": ["A learned potential took the relaxation's first steps, and DFT finished it. No distortion of lower symmetry was looked for, except any that an order of spins or orbitals brings, so the crystal may be unstable against one.", "The hull is built from a list of measured and predicted phases of these elements, in the same method. Most of those were relaxed by a learned potential and then loosely by DFT, which in a few left the potential's cell as it was.", "In our tests the cohesive energies of 22 transition metals missed by 0.4 eV per atom on average, and a compound carries its elements' errors in proportion.", "The formation energy is relative to bcc Li, bcc Ba, hcp Ru and O₂ molecules.", "Our list of phases has no other structure of this formula, so none was compared.", "The calculation leaves out spin–orbit coupling, which is strong on Ru, and can change or remove the moments, and with them the order and any gap.", "r²SCAN can choose the wrong magnetic order, or give one to a crystal that really has none."], "caution": "Some of these results are doubtful; see the notes after them.", "values": {"formation_energy_eV_per_atom": -2.379, "energy_above_hull_meV_per_atom": 0, "cohesive_energy_eV_per_atom": 5.2, "band_gap_eV": 1.64, "gap_is_direct": true, "least_direct_gap_eV": 1.64, "density_g_per_cm3": 6.0, "volume_Å3_per_atom": 15.51, "magnetic_order": "antiferromagnetic", "kind_of_order_is_decided_in_this_method": true, "net_moment_μB_per_formula_unit": 0.0, "dimensions_of_bonding": 3, "is_polar": false, "nearest_neighbours_Å": {"Ru–O": 1.98, "Li–O": 2.31, "Ba–O": 2.65}, "neighbours": {"Li": "6 O at 2.31 Å [distorted LiO₆ trigonal prism]", "Ba": "8 O at 2.65 to 2.90 Å", "Ru": "6 O at 1.98 Å [RuO₆ octahedron]", "O": "1 Ru at 1.98 Å, 1 Li at 2.31 Å and 4 Ba at 2.65 to 2.90 Å"}, "shortest_distances_of_other_pairs_Å": {"Li–Ru": 2.86, "Ba–Ru": 3.41, "Li–Ba": 3.63, "Ba–Ba": 3.79}, "lowest_mixture_of_other_formulas": [{"formula": "Ba5Ru2O10", "space_group": "C222_1", "share_of_atoms": 0.773, "formation_energy_eV_per_atom": -2.357, "structure_is_by_analogy": true}, {"formula": "Li2O", "space_group": "Fm-3m", "share_of_atoms": 0.136, "formation_energy_eV_per_atom": -1.982, "structure_is_from": "the Materials Project"}, {"formula": "BaO", "space_group": "Fm-3m", "share_of_atoms": 0.091, "formation_energy_eV_per_atom": -2.759, "structure_is_from": "the Materials Project"}], "energy_above_that_mixture_meV_per_atom": -36}, "structure": {"cell": {"a": 10.166, "c": 11.438}, "sites": [["Li", "6a", 0, 0, 0.25], ["Ba", "18e", 0.3569, 0, 0.25], ["Ru", "6b", 0, 0, 0], ["O", "36f", 0.0171, 0.1636, 0.3965]], "relaxed_in": "r²SCAN", "before_relaxation": {"source": "a calculated one from the Open Quantum Materials Database", "space_group": "R-3c", "cell": {"a": 10.188, "c": 11.472}, "sites": [["Li", "6a", 0, 0, 0.25], ["Ba", "18e", 0.358, 0, 0.25], ["Ru", "6b", 0, 0, 0], ["O", "36f", 0.0187, 0.1653, 0.3949]]}}, "notes_on_the_results": {"notes": ["Through its 6 O, Li shares faces with 2 Ru, edges with 9 Ba, and corners with 6 Ba. Through its 8 O, Ba shares faces with 4 Ba and 2 Ru, edges with 3 Li and 4 Ba, and corners with 2 Li, 4 Ba and 2 Ru. Through its 6 O, Ru shares faces with 2 Li and 6 Ba, and corners with 6 Ba.", "The Ba₅Ru₂O₁₀ in the mixture lies 10 meV per atom below a measured form, which is in space group P6_3/mmc (COD 4030644).", "The relaxed crystal is itself among the listed phases, one from OQMD.", "The band gap is direct, at the zone-boundary point k = (0.5, 0, 0.5). Here k is in the reciprocal axes of the conventional cell.", "Without a U, the gap in r²SCAN of a compound with moments on an open d shell can be several times too narrow."]}, "run_times": {"relaxation_and_ground_state": ["The learned potential PET-MAD, first guess at the structure, which DFT may not use (22 atoms): 7 s on 4 vCPUs (AMD EPYC).", "r²SCAN single point, 6 runs: from 8 s (22 atoms, 3×3×3 k-mesh, light settings) to 20 s (22 atoms, 32 k-points, spin-polarised) on 4 vCPUs (Intel Xeon), summing to 85 s.", "r²SCAN single point, 5 runs (spin-polarised): from 4 s (44 atoms, 8 k-points, light settings) to 15 s (22 atoms, 128 k-points) on 16 vCPUs, summing to 46 s.", "r²SCAN relaxation (22 atoms, 32 k-points, spin-polarised, 5 steps): 6 s on 16 vCPUs (AMD EPYC).", "r²SCAN single point with band energies, 2 runs (22 atoms, 128 k-points, spin-polarised): 15 s (bands at 10 k-points) and 34 s (bands at 32 k-points) on 16 vCPUs (Intel Xeon).", "Together these used 33 vCPU-minutes."]}}